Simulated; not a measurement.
{"series": "Knocking the modifier's own atom off bare Si(100), with buckled dimers (p(2×2)), along the normal (12 in the cell, or 10.2 per nm²)", "what_changes": "the modifier, and with it the site", "about": "These values are gathered from the members' own records, and the series may have further members that aren't given here. A pair of members is compared in the methods that have both. The methods disagree on it if two put it in opposite orders, each by more than any stated margin, and it's otherwise too close to tell if one is within that margin. Signs are counted likewise. A percentage is null where the mean size is within the margin. Agreement between methods doesn't show that they're right.", "quantities": [{"quantity": "the least kick that takes it off, in eV", "methods_and_checks": ["Molecular dynamics in r²SCAN in VASP, on few k-points, with each threshold found to within 3%. Where surfaces are compared, each has one site, chosen for its few bonds to the host, and beside a foreign atom if any is. It needn't be the easiest site. A group's atoms all get the same velocity, and the threshold for a recoil of just one of them could be quite different. A sample was searched again in other functionals. Three thresholds in r²SCAN were checked against electron-beam damage. A threshold's largest part is the energy to free an atom, which was checked by 24 elements' cohesive energies, without zero-point or spin–orbit terms. In r²SCAN those are a mean of 0.36 eV (6%) off, and the differences between elements 0.51 eV (25%), of which 94% have the right sign. The three thresholds meet the marks that were set beforehand, but those differences miss theirs, of 20%, so a comparison between elemental solids is rough."], "members": [{"member": "added Br: Br from atom 75, with 1 bond to Si", "note": "Br₃Si leaves. Its own record lists doubts.", "r²SCAN": 2.95}, {"member": "added Cl: Cl from atom 80, with 1 bond to Si", "note": "Cl₃Si leaves. Its own record lists doubts.", "r²SCAN": 3.67}, {"member": "added F: F from atom 52, with 1 bond to Si", "r²SCAN": 6.73}, {"member": "added H: H from atom 74, with 1 bond to Si", "r²SCAN": 3.6}]}, {"quantity": "the frozen removal energy, in eV", "methods_and_checks": ["In VASP, on few k-points. The energy to take the kicked atoms far away with every atom frozen, theirs and the slab's, as single points on the r²SCAN structure. The slab and the free atoms are each neutral, and each the lowest that a few starting spins led to. The other methods start from r²SCAN's electronic states, and only rVV10 has long-range dispersion. Nothing relaxes, so it's more than a desorption energy. It can't be measured."], "members": [{"member": "added Br: Br from atom 75, with 1 bond to Si", "note": "Its own record lists doubts.", "r²SCAN": 3.55, "r²SCAN+rVV10": 3.68, "PBEsol": 3.77, "RPBE": 3.09, "HSE06": 3.47}, {"member": "added Cl: Cl from atom 80, with 1 bond to Si", "note": "Its own record lists doubts.", "r²SCAN": 4.32, "r²SCAN+rVV10": 4.43, "PBEsol": 4.58, "RPBE": 3.96, "HSE06": 4.3}, {"member": "added F: F from atom 52, with 1 bond to Si", "r²SCAN": 5.73, "r²SCAN+rVV10": 5.78, "PBEsol": 6.07, "RPBE": 5.46, "HSE06": 5.59}, {"member": "added H: H from atom 74, with 1 bond to Si", "r²SCAN": 3.5, "r²SCAN+rVV10": 3.51, "PBEsol": 3.5, "RPBE": 3.34, "HSE06": 3.48}], "agreement": {"margin": 0.1, "all methods": {"on_each_member's_sign": {"agree": 4, "disagree": 0}, "on_each_pair's_order": {"agree": 5, "disagree": 1}}, "r²SCAN+rVV10 against r²SCAN": {"on_each_member's_sign": {"agree": 4, "disagree": 0}, "on_each_pair's_order": {"agree": 5, "disagree": 0, "too_close_to_tell": 1}, "mean_difference": 0.075, "mean_absolute_difference_as_percent_of_the_mean_size": 1.8, "mean_absolute_difference_in_changes_between_members_as_percent_of_their_mean_size": 5.6}, "PBEsol against r²SCAN": {"on_each_member's_sign": {"agree": 4, "disagree": 0}, "on_each_pair's_order": {"agree": 5, "disagree": 0, "too_close_to_tell": 1}, "mean_difference": 0.205, "mean_absolute_difference_as_percent_of_the_mean_size": 4.8, "mean_absolute_difference_in_changes_between_members_as_percent_of_their_mean_size": 14.2}, "RPBE against r²SCAN": {"on_each_member's_sign": {"agree": 4, "disagree": 0}, "on_each_pair's_order": {"agree": 5, "disagree": 0, "too_close_to_tell": 1}, "mean_difference": -0.313, "mean_absolute_difference_as_percent_of_the_mean_size": 7.3, "mean_absolute_difference_in_changes_between_members_as_percent_of_their_mean_size": 13.3}, "HSE06 against r²SCAN": {"on_each_member's_sign": {"agree": 4, "disagree": 0}, "on_each_pair's_order": {"agree": 5, "disagree": 0, "too_close_to_tell": 1}, "mean_difference": -0.065, "mean_absolute_difference_as_percent_of_the_mean_size": 1.5, "mean_absolute_difference_in_changes_between_members_as_percent_of_their_mean_size": 5.6}}}]}